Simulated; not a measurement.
{"formula": "MgRu2O6", "space_group": "P4_2/mnm", "property": "shifts of the vibrations at Γ with pressure", "method": {"name": "harmonic modes at Γ, from force constants by displacements in r²SCAN, in cells with 1% less and more volume, with the shape and atoms relaxed, in the same magnetic order", "program": "The DFT code, with our own scripts for the modes and their slopes", "known_error": "We haven't tested a magnet's slopes against measurement, but in 14 insulators without moments, half of 62 measured slopes, all under 10 cm⁻¹ per GPa, were met within 0.4."}, "notes": ["A Grüneisen parameter is −d ln ν/d ln V, and a slope is that times the frequency over the bulk modulus, both at zero pressure and 0 K.", "In our tests, two codes' Grüneisen parameters differed by up to 0.15 for lines above 170 cm⁻¹, and mostly by up to 0.4 for those from 90 to 150, and none under 90 was compared. For a line near 90 cm⁻¹ that pressure softens fast, they were −5.9 and −4.4.", "Polar modes are taken at their transverse frequencies.", "The remaining notes are on the crystal's structure and ground state.", "r²SCAN can choose the wrong magnetic order, or give one to a crystal that really has none."], "caution": "The crystal's structure or ground state is in some doubt; see the notes after the results.", "values": {"highest_mode_slope_cm-1_per_GPa": 5.3, "highest_mode_gruneisen_parameter": 1.38, "least_gruneisen_parameter_of_modes_from_50_cm-1": -6.2, "modes": [{"frequency_cm-1": 112, "symmetry": "Eg", "allowed_in": "Raman", "gruneisen_parameter": 0.9, "slope_cm-1_per_GPa": 0.5, "kinetic_energy_and_motion": "Ru 83%, O 17%"}, {"frequency_cm-1": 120, "symmetry": "B1g", "allowed_in": "Raman", "gruneisen_parameter": -6.2, "slope_cm-1_per_GPa": -3.7, "kinetic_energy_and_motion": "O 100%"}, {"frequency_cm-1": 191, "symmetry": "A1u", "allowed_in": "neither Raman nor infrared", "gruneisen_parameter": -1.63, "slope_cm-1_per_GPa": -1.6, "kinetic_energy_and_motion": "O 100%"}, {"frequency_cm-1": 192, "symmetry": "Eu", "allowed_in": "infrared", "gruneisen_parameter": 0.61, "slope_cm-1_per_GPa": 0.6, "kinetic_energy_and_motion": "Mg 43%, Ru 42%"}, {"frequency_cm-1": 204, "symmetry": "B1u", "allowed_in": "neither Raman nor infrared", "gruneisen_parameter": 0.45, "slope_cm-1_per_GPa": 0.5, "kinetic_energy_and_motion": "Ru 77%"}, {"frequency_cm-1": 269, "symmetry": "B2g", "allowed_in": "Raman", "gruneisen_parameter": 0.89, "slope_cm-1_per_GPa": 1.2, "kinetic_energy_and_motion": "Ru 73%, O 27%"}, {"frequency_cm-1": 270, "symmetry": "Eg", "allowed_in": "Raman", "gruneisen_parameter": 0.63, "slope_cm-1_per_GPa": 0.8, "kinetic_energy_and_motion": "Ru 88%"}, {"frequency_cm-1": 279, "symmetry": "Eu", "allowed_in": "infrared", "gruneisen_parameter": 1.06, "slope_cm-1_per_GPa": 1.5, "kinetic_energy_and_motion": "Mg 54%, O 40%"}, {"frequency_cm-1": 300, "symmetry": "A2g", "allowed_in": "neither Raman nor infrared", "gruneisen_parameter": 0.09, "slope_cm-1_per_GPa": 0.1, "kinetic_energy_and_motion": "O 100%"}, {"frequency_cm-1": 310, "symmetry": "Eu", "allowed_in": "infrared", "gruneisen_parameter": 1.16, "slope_cm-1_per_GPa": 1.8, "kinetic_energy_and_motion": "O 59%, Mg 38%"}, {"frequency_cm-1": 329, "symmetry": "Eg", "allowed_in": "Raman", "gruneisen_parameter": 1.05, "slope_cm-1_per_GPa": 1.7, "kinetic_energy_and_motion": "O 82%, Ru 18%"}, {"frequency_cm-1": 331, "symmetry": "Eu", "allowed_in": "infrared", "gruneisen_parameter": 2.34, "slope_cm-1_per_GPa": 3.9, "kinetic_energy_and_motion": "Mg 50%, Ru 41%"}, {"frequency_cm-1": 334, "symmetry": "B1g", "allowed_in": "Raman", "gruneisen_parameter": 0.34, "slope_cm-1_per_GPa": 0.6, "kinetic_energy_and_motion": "O 100%"}, {"frequency_cm-1": 351, "symmetry": "A1g", "allowed_in": "Raman", "gruneisen_parameter": 0.37, "slope_cm-1_per_GPa": 0.7, "kinetic_energy_and_motion": "Ru 93%"}, {"frequency_cm-1": 353, "symmetry": "Eu", "allowed_in": "infrared", "gruneisen_parameter": 0.65, "slope_cm-1_per_GPa": 1.1, "kinetic_energy_and_motion": "O 76%, Ru 24%"}, {"frequency_cm-1": 364, "symmetry": "B1u", "allowed_in": "neither Raman nor infrared", "gruneisen_parameter": 1.13, "slope_cm-1_per_GPa": 2.0, "kinetic_energy_and_motion": "Mg 64%, O 26%"}, {"frequency_cm-1": 390, "symmetry": "A2u", "allowed_in": "infrared", "gruneisen_parameter": 1.02, "slope_cm-1_per_GPa": 2.0, "kinetic_energy_and_motion": "Mg 76%, Ru 15%"}, {"frequency_cm-1": 411, "symmetry": "B2u", "allowed_in": "neither Raman nor infrared", "gruneisen_parameter": 0.32, "slope_cm-1_per_GPa": 0.7, "kinetic_energy_and_motion": "O 100%"}, {"frequency_cm-1": 421, "symmetry": "A2g", "allowed_in": "neither Raman nor infrared", "gruneisen_parameter": 0.39, "slope_cm-1_per_GPa": 0.8, "kinetic_energy_and_motion": "O 100%"}, {"frequency_cm-1": 426, "symmetry": "Eg", "allowed_in": "Raman", "gruneisen_parameter": 1.5, "slope_cm-1_per_GPa": 3.2, "kinetic_energy_and_motion": "O 95%"}, {"frequency_cm-1": 453, "symmetry": "A2u", "allowed_in": "infrared", "gruneisen_parameter": 1.4, "slope_cm-1_per_GPa": 3.1, "kinetic_energy_and_motion": "O 68%, Ru 20%; stretches Ru–O"}, {"frequency_cm-1": 462, "symmetry": "Eu", "allowed_in": "infrared", "gruneisen_parameter": 1.58, "slope_cm-1_per_GPa": 3.6, "kinetic_energy_and_motion": "O 91%"}, {"frequency_cm-1": 465, "symmetry": "Eg", "allowed_in": "Raman", "gruneisen_parameter": 1.92, "slope_cm-1_per_GPa": 4.4, "kinetic_energy_and_motion": "O 95%; stretches Ru–O"}, {"frequency_cm-1": 510, "symmetry": "B1u", "allowed_in": "neither Raman nor infrared", "gruneisen_parameter": 1.74, "slope_cm-1_per_GPa": 4.4, "kinetic_energy_and_motion": "O 80%, Mg 19%"}, {"frequency_cm-1": 512, "symmetry": "A1g", "allowed_in": "Raman", "gruneisen_parameter": 1.29, "slope_cm-1_per_GPa": 3.3, "kinetic_energy_and_motion": "O 96%"}, {"frequency_cm-1": 515, "symmetry": "B2g", "allowed_in": "Raman", "gruneisen_parameter": 0.71, "slope_cm-1_per_GPa": 1.8, "kinetic_energy_and_motion": "O 91%"}, {"frequency_cm-1": 526, "symmetry": "Eu", "allowed_in": "infrared", "gruneisen_parameter": 1.92, "slope_cm-1_per_GPa": 5.0, "kinetic_energy_and_motion": "O 89%; stretches Ru–O"}, {"frequency_cm-1": 537, "symmetry": "A2u", "allowed_in": "infrared", "gruneisen_parameter": 1.67, "slope_cm-1_per_GPa": 4.5, "kinetic_energy_and_motion": "O 94%; stretches Ru–O"}, {"frequency_cm-1": 591, "symmetry": "Eg", "allowed_in": "Raman", "gruneisen_parameter": 1.76, "slope_cm-1_per_GPa": 5.2, "kinetic_energy_and_motion": "O 99%; stretches Ru–O"}, {"frequency_cm-1": 599, "symmetry": "Eu", "allowed_in": "infrared", "gruneisen_parameter": 1.9, "slope_cm-1_per_GPa": 5.6, "kinetic_energy_and_motion": "O 92%; stretches Ru–O"}, {"frequency_cm-1": 615, "symmetry": "B1u", "allowed_in": "neither Raman nor infrared", "gruneisen_parameter": 0.97, "slope_cm-1_per_GPa": 3.0, "kinetic_energy_and_motion": "O 84%; stretches Ru–O"}, {"frequency_cm-1": 645, "symmetry": "A1g", "allowed_in": "Raman", "gruneisen_parameter": 0.99, "slope_cm-1_per_GPa": 3.2, "kinetic_energy_and_motion": "O 98%; stretches Ru–O"}, {"frequency_cm-1": 667, "symmetry": "B1u", "allowed_in": "neither Raman nor infrared", "gruneisen_parameter": 2.12, "slope_cm-1_per_GPa": 7.0, "kinetic_energy_and_motion": "O 99%; stretches Ru–O"}, {"frequency_cm-1": 673, "symmetry": "B2g", "allowed_in": "Raman", "gruneisen_parameter": 1.01, "slope_cm-1_per_GPa": 3.4, "kinetic_energy_and_motion": "O 86%; stretches Ru–O"}, {"frequency_cm-1": 678, "symmetry": "A1g", "allowed_in": "Raman", "gruneisen_parameter": 1.9, "slope_cm-1_per_GPa": 6.4, "kinetic_energy_and_motion": "O 99%; stretches Ru–O"}, {"frequency_cm-1": 747, "symmetry": "A2u", "allowed_in": "infrared", "gruneisen_parameter": 1.5, "slope_cm-1_per_GPa": 5.5, "kinetic_energy_and_motion": "O 99%; stretches Ru–O"}, {"frequency_cm-1": 770, "symmetry": "B2g", "allowed_in": "Raman", "gruneisen_parameter": 1.38, "slope_cm-1_per_GPa": 5.3, "kinetic_energy_and_motion": "O 96%; stretches Ru–O"}], "bulk_modulus_GPa": 201, "percent_change_of_axes_for_1_percent_of_volume": {"a": 0.39, "c": 0.22}}, "structure": {"cell": {"a": 4.603, "c": 9.024}, "sites": [["Mg", "2a", 0, 0, 0], ["Ru", "4e", 0, 0, 0.3291], ["O", "4f", 0.3176, 0.3176, 0], ["O", "8j", 0.2986, 0.2986, 0.3253]], "relaxed_in": "r²SCAN", "starting_structure": "a calculated one from the Open Quantum Materials Database"}, "ground_state": {"method": "r²SCAN", "program": "dft", "energy_above_hull_meV_per_atom": 0, "magnetic_order": "antiferromagnetic"}, "notes_on_the_results": {"notes": ["A separate calculation of its harmonic spectrum, by frozen waves, found no imaginary mode at its own wavevectors.", "The remaining notes are on the crystal's structure and ground state.", "Without a U, the gap in r²SCAN of a compound with moments on an open d shell can be several times too narrow.", "The ground state leaves out spin–orbit coupling, which is strong on Ru, and can change or remove the moments, and with them the order and any gap."]}, "run_times": {"this_property": ["r²SCAN relaxation in a fixed cell, 5 runs (18 atoms, 192 k-points, spin-polarised): from 13 s (2 steps) to 34 s (4 steps) on 16 vCPUs, summing to 2.1 min.", "r²SCAN finite-difference Γ-point phonons with their ground state, 3 runs (18 atoms, 192 k-points, spin-polarised): 3.8 to 8.1 min each on 16 vCPUs, summing to 19 min.", "Together these used 5.6 vCPU-hours."]}}